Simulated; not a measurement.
{"formula": "TiCu2P", "space_group": "I4_1/amd", "property": "plasma frequency and Fermi velocity", "method": {"name": "r²SCAN", "program": "The DFT code and BoltzTraP2 26.3.1", "known_error": "In our tests on 28 metals, its plasma frequencies missed the measured ones by 13% in the median and were mostly too high, most of all in the magnets Fe and FeSn, at 1.7 and 2.6 times the measured."}, "notes": ["BoltzTraP2 interpolated the bands from 289 irreducible k-points. The sums over the Fermi surface are at 300 K, without spin–orbit coupling. The plasma frequency is Drude's, unscreened. All electrons are taken to have one mean free path λ, which isn't calculated. Correlations that make electrons heavier are left out."], "values": {"plasma_frequency_eV": 3.12, "rms_fermi_velocity_1e5_m_per_s": 3.06, "resistivity_times_mean_free_path_1e-16_ohm_m2": 17.6, "lowest_plasma_frequency_eV": 2.71, "highest_plasma_frequency_eV": 3.31, "resistivity_times_mean_free_path_along_best_axis_1e-16_ohm_m2": 15.5, "resistivity_times_mean_free_path_along_worst_axis_1e-16_ohm_m2": 24.0}, "structure": {"origin_choice": 2, "cell": {"a": 3.499, "c": 33.213}, "sites": [["Ti", "8e", 0, 0.25, 0.097], ["Cu", "8e", 0, 0.25, 0.2797], ["Cu", "8e", 0, 0.25, 0.7773], ["P", "8e", 0, 0.25, 0.172]], "relaxed_in": "r²SCAN", "starting_structure": "a calculated one from the Materials Project"}, "ground_state": {"method": "r²SCAN", "program": "dft", "energy_above_hull_meV_per_atom": 27, "magnetic_order": "none"}, "notes_on_the_results": {"notes": ["The plasma frequency is 3.31 eV in the ab plane and 2.71 along c, with a root mean square of 3.12.", "The resistivity times λ is 15.5 × 10⁻¹⁶ Ω m² in the ab plane and 24.0 along c, with a harmonic mean of 17.6."]}, "run_times": {"this_property": ["r²SCAN single point with band energies, 5 runs (16 atoms, 256 k-points): from 7 s (bands at 51 k-points) to 31 s (bands at 289 k-points) on 16 vCPUs (AMD EPYC), summing to 91 s.", "BoltzTraP2, band interpolation and Boltzmann transport, 3 runs (16 atoms, 9 bands): from 3 s (51 irreducible k-points) to 4 s (289 irreducible k-points) on 4 vCPUs (Intel Xeon), summing to 10 s.", "Together these used 25 vCPU-minutes."]}}